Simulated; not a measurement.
{"formula": "La3TaO7", "space_group": "Cmmm", "property": "Seebeck coefficient against doping and temperature", "of": {"carriers": "electrons"}, "method": {"name": "Boltzmann equation at a constant relaxation time, on r²SCAN's bands with spin–orbit coupling", "program": "The DFT code and BoltzTraP2 26.3.1", "known_error": "In our only tests with gaps over 1 eV in r²SCAN, on three oxides and TiCoSb, whose gaps reach 2.2 eV, it fell short of all 14 measured coefficients, typically by a third."}, "notes": ["BoltzTraP2 interpolated the bands from 180 k-points that symmetry leaves distinct, and misses further points near the edges by about 1 meV.", "Each mass is that of one parabolic band with as many electrons and the same conductivity or Seebeck coefficient.", "The values without an axis are for grains of all orientations side by side.", "While one sign of carrier conducts, the coefficient depends on how the relaxation time changes with energy, and not on its length. The second set of values has scattering in proportion to the density of states, which in doped crystals missed measurements by more, nearly always falling short, and sometimes had the wrong sign.", "The highest power factor is sought among the dopings of 10¹⁷ to 10²¹ per cm³ that give the coefficient the carriers' own sign, and leave the Fermi level within 0.5 eV of the gap.", "Doping only moves the Fermi level in the static crystal's bands, which is crude at 10²¹ per cm³. Phonon drag and polarons are left out, and whether the crystal can be so doped or so heated isn't calculated.", "The remaining notes are on the crystal's structure and ground state.", "In a wide-gap oxide of Ti, V, Nb, Ta, Mo or W, the gap in r²SCAN is typically 0 to 15% below the measured edge of absorption, by our tests.", "With spin–orbit coupling a gap in r²SCAN is usually too narrow, so it needn't be nearer the real one than the gap without."], "structure": {"cell": {"a": 7.689, "b": 11.12, "c": 3.957}, "sites": [["La", "2a", 0, 0, 0], ["La", "4f", 0.25, 0.25, 0.5], ["Ta", "2b", 0.5, 0, 0], ["O", "2c", 0.5, 0, 0.5], ["O", "4j", 0, 0.1301, 0.5], ["O", "8p", 0.1905, 0.377, 0]], "relaxed_in": "r²SCAN", "starting_structure": "a calculated one from the Alexandria database"}, "values": {"net_doping_per_cm3": [1e+18, 1e+19, 1e+20, 1e+21], "seebeck_coefficient_microvolt_per_K": {"300 K": [-606, -409, -219, -52], "600 K": [-680, -482, -285, -99], "900 K": [-721, -522, -325, -135]}, "seebeck_coefficient_with_scattering_by_density_of_states_microvolt_per_K": {"300 K": [-524, -330, -166, -44], "600 K": [-642, -444, -253, -81], "900 K": [-690, -491, -295, -108]}, "seebeck_coefficient_by_axis_microvolt_per_K": {"a": {"300 K": [-603, -406, -216, -25], "600 K": [-664, -466, -268, -82], "900 K": [-720, -522, -325, -160]}, "b": {"300 K": [-578, -382, -194, -13], "600 K": [-644, -446, -248, -63], "900 K": [-694, -496, -299, -132]}, "c": {"300 K": [-611, -414, -224, -57], "600 K": [-686, -488, -290, -103], "900 K": [-724, -525, -327, -134]}}, "conductivity_over_relaxation_time_1e18_per_ohm_m_s": {"300 K": [0.026, 0.26, 2.6, 22], "600 K": [0.023, 0.23, 2.3, 20], "900 K": [0.021, 0.21, 2.1, 19]}, "conductivity_over_relaxation_time_by_axis_1e18_per_ohm_m_s": {"a": {"300 K": [0.0049, 0.048, 0.47, 3.3], "600 K": [0.004, 0.04, 0.39, 2.9], "900 K": [0.0035, 0.035, 0.34, 2.9]}, "b": {"300 K": [0.011, 0.11, 0.98, 5.2], "600 K": [0.0075, 0.075, 0.71, 4.4], "900 K": [0.0059, 0.059, 0.57, 4.2]}, "c": {"300 K": [0.063, 0.63, 6.2, 56], "600 K": [0.059, 0.59, 5.8, 54], "900 K": [0.055, 0.55, 5.5, 51]}}, "fermi_level_above_the_conduction_band_bottom_eV": {"300 K": [-0.11, -0.05, 0.02, 0.15], "600 K": [-0.28, -0.16, -0.04, 0.14], "900 K": [-0.47, -0.29, -0.11, 0.12]}, "conductivity_mass_in_electron_masses": {"300 K": [1.1, 1.1, 1.1, 1.3], "600 K": [1.2, 1.2, 1.2, 1.4], "900 K": [1.3, 1.3, 1.3, 1.5]}, "seebeck_mass_in_electron_masses": {"300 K": [2.4, 2.4, 2.4, 1.8], "600 K": [2.1, 2.1, 2.1, 1.8], "900 K": [1.9, 1.9, 1.9, 1.8]}, "highest_power_factor_over_relaxation_time_1e10_W_per_m_K2_s": {"300 K": 14, "600 K": 25, "900 K": 37}, "doping_at_that_power_factor_per_cm3": {"300 K": 2e+20, "600 K": 4e+20, "900 K": 6e+20}, "seebeck_coefficient_at_that_power_factor_microvolt_per_K": {"300 K": -160, "600 K": -173, "900 K": -171}, "gap_of_these_bands_eV": 3.99}, "ground_state": {"method": "r²SCAN", "program": "dft", "energy_above_hull_meV_per_atom": 25, "magnetic_order": "none"}, "notes_on_the_results": {"notes": ["The bands have a gap of 3.99 eV, against a gap of 4.09 eV without spin–orbit coupling. r²SCAN puts empty f bands too low and filled ones too high, so these results would be unreliable if the narrow f bands of La lay near a band edge, which this calculation doesn't tell.", "Within 0.3 eV of their bottom, the conduction bands have minima at Γ (one valley), at Γ (one valley, 0.23 eV higher) and at the zone-boundary point k = (0, 0, 0.5) (one valley, 0.29 eV higher). Here k is in the reciprocal axes of the conventional cell. Valleys with a barrier of under 15 meV between them count as one.", "The remaining notes are on the crystal's structure and ground state.", "The crystal lies 25 meV per atom above another structure of this formula, one from the Materials Project in space group Cmcm."]}, "run_times": {"this_property": ["r²SCAN+SOC single point with band energies, 3 runs (11 atoms, 54 k-points): from 7 s (bands at 48 k-points) to 26 s (bands at 157 k-points) on 16 vCPUs (AMD EPYC), summing to 42 s.", "BoltzTraP2, band interpolation and Boltzmann transport (11 atoms, 14 bands, 180 irreducible k-points): 7 s on 4 vCPUs (AMD EPYC).", "BoltzTraP2, band interpolation and search for valleys (11 atoms, 14 bands, 180 irreducible k-points): 3 s on 4 vCPUs (AMD EPYC).", "Together these used 12 vCPU-minutes."]}}